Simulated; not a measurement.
{"formula": "TeO2", "space_group": "P4_12_12", "property": "point defect", "of": {"defect": "Ni on Te's site"}, "method": {"name": "r²SCAN supercell at one k-point, searched from several starting structures in PBEsol, corrected for its size, and set against HSE06's band edges", "program": "VASP 6.6.1, with our DFT code for the band edges and the permittivity, and pydefect 0.10.1 for the correction", "known_error": "Twenty-nine levels of Ti to Cu, nearly all in tetrahedral semiconductors, were 0.2 eV from measured ones on average, but both in gaps of over 3.5 eV were 0.8 too high; formation energies were 0.5 eV off for Schottky and Frenkel pairs, nearly all in halides, and a like calculation of neutral oxygen vacancies was 0.8 eV off."}, "notes": ["Charges from +4 to −4 were calculated, in a supercell of 48 atoms whose images lie 9.7 Å apart. There, at one mean-value k-point, away from Γ, VASP relaxed 52 defect structures with PBEsol, and then, with r²SCAN, the best at each charge that the defect held. A relaxation stops, often at its first step in the second functional, once it is predicted to gain under 4 meV more in the first or 8 meV in the second, and that gain is counted. One that runs out of steps may have up to 50 meV left. The size correction (after Kumagai and Oba) uses a static permittivity of 20 to 24 by axis.", "The band edges are HSE06's, by our DFT code, 4.2 eV apart. Aligned by the mean electrostatic potential, HSE06's valence-band top lies 0.50 eV below r²SCAN's, and its conduction-band bottom 0.25 eV above r²SCAN's, whose gap is 3.41 eV with the supercell's settings. These values leave out spin–orbit coupling, which narrows the ground state's gap by 0.09 eV. Unless it is said below, a deep level stays put while those edges move, so its depth changes by that edge's shift.", "Only the nearest neighbours are listed, so longer bonds may be left out.", "The remaining notes are on the crystal's structure and ground state.", "The gap in r²SCAN is typically 20 to 30% too narrow, by our tests."], "caution": "Some of these results are doubtful; see the notes after them.", "values": {"stable_charges": null, "transition_levels": null, "formation_energy_with_fermi_level_at_valence_band_top_eV": null, "formation_energy_with_fermi_level_in_mid_gap_eV": null}, "structure": {"cell": {"a": 4.845, "c": 7.704}, "sites": [["Te", "4a", 0.0299, 0.0299, 0], ["O", "8b", 0.1388, 0.262, 0.184]], "relaxed_in": "r²SCAN", "starting_structure": "a measured one from the Crystallography Open Database"}, "ground_state": {"method": "r²SCAN", "program": "our DFT code", "energy_above_hull_meV_per_atom": 0, "magnetic_order": "none"}, "notes_on_the_results": {"notes": ["The defect's levels aren't settled, since at a charge of +4 the whole cell rearranged. Started from the same rearrangement, the perfect supercell gains nothing that matters in PBEsol, so the rearrangement is the defect's own, and reaches too far for this cell.", "The study goes on without counting those runs of the defect, so none of the numbers below is settled. That leaves no calculated state at a charge of +4, though one there may be stable. It may lie far lower, so any formation energy below may be far too high, and any charge beyond those that were calculated is a guess. As the Fermi level rises through the gap, the defect's charge goes from +3 to +2, then +1, then −1, then −2, then −3. (+3/+2) lies 0.35 eV above the valence-band top and 3.81 eV below the conduction-band bottom. (+2/+1) lies 0.63 eV above the valence-band top and 3.52 eV below the conduction-band bottom. (+1/−1) lies 0.77 eV above the valence-band top and 3.39 eV below the conduction-band bottom. It takes more than one electron at once, but there the charge 0 lies 0.04 eV higher, so near that a negative U isn't shown. (−1/−2) lies 1.18 eV above the valence-band top and 2.98 eV below the conduction-band bottom. (−2/−3) lies 3.55 eV above the valence-band top and 0.61 eV below the conduction-band bottom. At a charge of +3 the hole has a wide orbital made of the band's own states, so that hole's energy is counted from the valence-band top, and moves with it from r²SCAN to HSE06.", "At a charge of −2, with two unpaired electrons and 86% of the atoms' spin on one Ni, it has 4 O at 1.91 to 2.01 Å, where Te had 4 O at 1.88 to 2.13 Å, and lies 0.3 Å off the site. At a charge of −3, with one unpaired electron and 89% of the atoms' spin on one Ni, it has 4 O at 1.93 to 2.08 Å, where Te had 4 O at 1.88 to 2.13 Å, and lies 0.8 Å off the site. At a charge of −1, with one unpaired electron and 78% of the atoms' spin on one Ni, it has 4 O at 1.83 to 1.90 Å, where Te had 4 O at 1.88 to 2.13 Å, and lies 0.5 Å off the site. At a charge of +1, with one unpaired electron and 72% of the atoms' spin on one Ni, it has 5 O at 1.82 to 2.32 Å, where Te had 4 O at 1.88 to 2.13 Å, and lies 0.8 Å off the site, and one O atom has moved 1.2 Å towards the defect's site. At a charge of +2, it has 5 O at 1.78 to 2.24 Å, where Te had 4 O at 1.88 to 2.13 Å, and lies 0.9 Å off the site, and one O atom has moved 1.3 Å towards the defect's site.", "Formation energy, not settled: 1.27 eV with the Fermi level in mid-gap (1.74 eV at the valence-band top and −3.49 eV at the conduction-band bottom), under the conditions of growth that favour the defect most, with chemical potentials, counted from the elements at 0 K, of −1.50 eV for Ni and −0.97 eV for Te, in equilibrium with O₂ gas at 1000 K and 1 bar and solid Ni₂Te₃O₈ from the Materials Project. Where the energy is below zero, the defect would form until it had moved the Fermi level.", "At a charge of −1 the defect can capture an electron from the conduction-band bottom, which frees 2.98 eV. Its luminescence isn't settled, since its levels aren't, so these numbers are only for information. The atoms then move, by 3.0 amu^½ Å in mass-weighted distance, and give 1.00 eV to phonons, so the emission peaks at 1.98 eV. Of that relaxation, 0.42 eV is the correction for the cell's size, mostly for the ions' polarisation beyond it. The motion and its forces are only those within the cell. By the forces that set off that motion, the phonons' mean energy is 63 meV, and so the Huang–Rhys factor is 16. That makes the band 0.59 eV wide at half its height in the cold, and 0.65 eV at 300 K. The two states' parabolas cross 0.98 eV up, which is the classical barrier to capture without light. Any error in HSE06's gap passes into these energies.", "Where Ni has a partly filled d or f shell, its levels are less sure, since r²SCAN misplaces such a shell. Not every starting structure settled in the search for a distortion that traps a hole at a charge of −4, so a lower state at a charge of −3 may have been missed.", "These further numbers aren't settled. A state at a charge of +4 isn't counted, since the whole cell rearranged. If it is counted, then by r²SCAN's own states, at +4, +3, +2, +1, 0, −1, −2, −3 and −4, (+4/−1) lies 0.80 eV above the valence-band top.", "Another form of this crystal is 1 meV per atom lower, so this one may be unstable to a distortion that this supercell can't hold."]}, "run_times": {"this_property": ["Our DFT code, r²SCAN single point (12 atoms, 75 k-points): 4 s on 4 vCPUs (AMD EPYC).", "Our DFT code, HSE06 single point with band energies (12 atoms, 32 k-points, bands at 2 k-points): 31 s on 16 vCPUs (Intel Xeon).", "Our DFT code, r²SCAN single point with band energies (12 atoms, 108 k-points, bands at 4 k-points): 9 s on 4 vCPUs (Intel Xeon).", "Our DFT code, r²SCAN DFPT Γ-point phonons, permittivity and Born charges with their ground state (12 atoms, 75 k-points, 75-point k-mesh for the density and further k-points of its own for the field's response): 18 s on 16 vCPUs (AMD EPYC).", "pydefect, finite-size charge corrections, 67 runs: 1 to 3 s each on 4 vCPUs, summing to 2.4 min.", "Its runs, timed or not, include those on the perfect crystal, and any on an element, but not those behind its hull of competing phases."]}}